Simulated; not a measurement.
{"series": "A radical breaks one of a surface atom's bonds (the etchant: H; the surface: Si(111), with one H on each top Si atom; the site: 1; the bond: to *Si (a back bond); the atom's bonds to the solid: 1; the atom that the radical attacks: the reacting one; the added atom: Si)", "what_changes": "the atom's end groups", "about": "These values are gathered from the members' own records, and the series may have further members that aren't given here. A pair of members is compared in the methods that have both. The methods disagree on it if two put it in opposite orders, each by more than any stated margin, and it's otherwise too close to tell if one is within that margin. Signs are counted likewise. A percentage is null where the mean size is within the margin. Agreement between methods doesn't show that they're right.", "quantities": [{"quantity": "the largest rise on the whole way from the reactants to the products, any desorption included, in eV", "methods_and_checks": ["Plane-wave PAW DFT on slabs in VASP 6.6.1, with no zero-point terms. A learned potential proposed the structures, r²SCAN+rVV10 converged them, and any other method is a single point on those. For five abstractions of H from silanes and germane by H or Br atoms in the gas, whose measured activation energies are 0.03 to 0.22 eV, r²SCAN+rVV10 and HSE06-D3(BJ) gave no barrier, and CCSD(T) on r²SCAN+rVV10's paths was 67% too low, so all missed our mark. The highest step of one atom's removal didn't predict the measured activation energies of eight whole etches of Si and SiO₂, and missed our mark. Three of those, all by halogens or their atoms, had a stage for which no path to a stable product was found, and the other five were off by 0.8 eV on average (about 80%). These checks, and any counts of repeated searches, are from calculations in our DFT code, another code. The quickest 26 of 28 steps that were searched afresh in both codes had the same sort of outcome, though in one a search found only a part of the path. Their r²SCAN+rVV10 barriers and other energies differed by a mean 0.018 eV (under 2%), and by at most 0.05 eV but for two reaction energies (0.13 and 0.28 eV), whose searches probably found different products. The other 2 weren't compared. RPBE has no dispersion term, so can put a state that dispersion binds, as it does a large adsorbed molecule, far too high. The methods' agreement is therefore also counted without it. A value “on a cluster” is a hybrid's on the slab, corrected to the named method on a cluster that is cut from it, and so isn't independent of that hybrid's."], "members": [{"note": "Its own record lists a doubt. One of its states has no gap, and so no true spin state. In r²SCAN+rVV10 a rough line to a product, with no converged saddle, rose by 0.04 eV, before any desorption.", "CCSD(T) on a cluster": 0.99, "HSE06-D3(BJ)": 0.83, "rev-vdW-DF2": 0.37, "RPBE": 0.49, "ωB97M-V on a cluster": 0.93}, {"note": "No saddle was found. Its own record lists a doubt. Its path was found by leading the etchant in along one line, and a free one may react elsewhere first.", "r²SCAN+rVV10": 0.32, "HSE06-D3(BJ)": 0.52, "rev-vdW-DF2": 0.37, "RPBE": 0.0, "ωB97M-V on a cluster": 0.45}, {"note": "No saddle was found. Its own record lists a doubt.", "r²SCAN+rVV10": 0.23, "CCSD(T) on a cluster": 0.24, "HSE06-D3(BJ)": 0.32, "rev-vdW-DF2": 0.26, "RPBE": 0.0, "ωB97M-V on a cluster": 0.28}, {"note": "No saddle was found. Its own record lists a doubt.", "r²SCAN+rVV10": 0.21, "CCSD(T) on a cluster": 0.22, "HSE06-D3(BJ)": 0.3, "rev-vdW-DF2": 0.23, "RPBE": 0.02, "ωB97M-V on a cluster": 0.25}, {"note": "No saddle was found. Its own record lists a doubt.", "r²SCAN+rVV10": 0.18, "CCSD(T) on a cluster": 0.21, "HSE06-D3(BJ)": 0.29, "rev-vdW-DF2": 0.22, "RPBE": 0.0, "ωB97M-V on a cluster": 0.24}]}, {"quantity": "the adsorption energy, in eV", "methods_and_checks": ["Plane-wave PAW DFT on slabs in VASP 6.6.1, with no zero-point terms. A learned potential proposed the structures, r²SCAN+rVV10 converged them, and any other method is a single point on those. For five abstractions of H from silanes and germane by H or Br atoms in the gas, whose measured activation energies are 0.03 to 0.22 eV, r²SCAN+rVV10 and HSE06-D3(BJ) gave no barrier, and CCSD(T) on r²SCAN+rVV10's paths was 67% too low, so all missed our mark. The highest step of one atom's removal didn't predict the measured activation energies of eight whole etches of Si and SiO₂, and missed our mark. Three of those, all by halogens or their atoms, had a stage for which no path to a stable product was found, and the other five were off by 0.8 eV on average (about 80%). These checks, and any counts of repeated searches, are from calculations in our DFT code, another code. The quickest 26 of 28 steps that were searched afresh in both codes had the same sort of outcome, though in one a search found only a part of the path. Their r²SCAN+rVV10 barriers and other energies differed by a mean 0.018 eV (under 2%), and by at most 0.05 eV but for two reaction energies (0.13 and 0.28 eV), whose searches probably found different products. The other 2 weren't compared. RPBE has no dispersion term, so can put a state that dispersion binds, as it does a large adsorbed molecule, far too high. The methods' agreement is therefore also counted without it. A value “on a cluster” is a hybrid's on the slab, corrected to the named method on a cluster that is cut from it, and so isn't independent of that hybrid's."], "members": [{"note": "Its own record lists a doubt. One of its states has no gap, and so no true spin state.", "r²SCAN+rVV10": -0.08, "CCSD(T) on a cluster": -0.01, "HSE06-D3(BJ)": -0.03, "rev-vdW-DF2": -0.07, "RPBE": 0.03, "ωB97M-V on a cluster": 0.02}, {"note": "Its own record lists a doubt.", "r²SCAN+rVV10": -0.04, "CCSD(T) on a cluster": 0.0, "HSE06-D3(BJ)": -0.02, "rev-vdW-DF2": -0.04, "RPBE": 0.02, "ωB97M-V on a cluster": 0.02}]}, {"quantity": "the reaction energy, in eV", "methods_and_checks": ["Plane-wave PAW DFT on slabs in VASP 6.6.1, with no zero-point terms. A learned potential proposed the structures, r²SCAN+rVV10 converged them, and any other method is a single point on those. For five abstractions of H from silanes and germane by H or Br atoms in the gas, whose measured activation energies are 0.03 to 0.22 eV, r²SCAN+rVV10 and HSE06-D3(BJ) gave no barrier, and CCSD(T) on r²SCAN+rVV10's paths was 67% too low, so all missed our mark. The highest step of one atom's removal didn't predict the measured activation energies of eight whole etches of Si and SiO₂, and missed our mark. Three of those, all by halogens or their atoms, had a stage for which no path to a stable product was found, and the other five were off by 0.8 eV on average (about 80%). These checks, and any counts of repeated searches, are from calculations in our DFT code, another code. The quickest 26 of 28 steps that were searched afresh in both codes had the same sort of outcome, though in one a search found only a part of the path. Their r²SCAN+rVV10 barriers and other energies differed by a mean 0.018 eV (under 2%), and by at most 0.05 eV but for two reaction energies (0.13 and 0.28 eV), whose searches probably found different products. The other 2 weren't compared. RPBE has no dispersion term, so can put a state that dispersion binds, as it does a large adsorbed molecule, far too high. The methods' agreement is therefore also counted without it. A value “on a cluster” is a hybrid's on the slab, corrected to the named method on a cluster that is cut from it, and so isn't independent of that hybrid's."], "members": [{"note": "Its own record lists a doubt. One of its states has no gap, and so no true spin state.", "r²SCAN+rVV10": -0.96, "CCSD(T) on a cluster": -0.95, "HSE06-D3(BJ)": -0.8, "rev-vdW-DF2": -0.99, "RPBE": -1.47, "ωB97M-V on a cluster": -0.92}, {"note": "Its own record lists a doubt.", "r²SCAN+rVV10": -0.84, "HSE06-D3(BJ)": -0.47, "rev-vdW-DF2": -0.79, "RPBE": -1.64, "ωB97M-V on a cluster": -0.64}, {"note": "Its own record lists a doubt.", "r²SCAN+rVV10": -0.95, "CCSD(T) on a cluster": -0.94, "HSE06-D3(BJ)": -0.77, "rev-vdW-DF2": -0.99, "RPBE": -1.32, "ωB97M-V on a cluster": -0.91}, {"note": "Its own record lists a doubt.", "r²SCAN+rVV10": -1.02, "CCSD(T) on a cluster": -1.01, "HSE06-D3(BJ)": -0.85, "rev-vdW-DF2": -1.06, "RPBE": -1.33, "ωB97M-V on a cluster": -0.98}, {"note": "Its own record lists a doubt.", "r²SCAN+rVV10": -0.98, "CCSD(T) on a cluster": -0.94, "HSE06-D3(BJ)": -0.79, "rev-vdW-DF2": -1.01, "RPBE": -1.27, "ωB97M-V on a cluster": -0.92}]}]}